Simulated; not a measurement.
{"formula": "YCrO4", "space_group": "I4_1/amd", "property": "the elastic constants, and the bulk, shear and Young's moduli", "method": {"name": "small strains, starting from the crystal as relaxed in rVV10", "program": "VASP 6.6.1", "run_in": "rVV10", "as_run": ["VASP strained the relaxed crystal, in rVV10."], "in_general": "The cell is strained slightly along each independent direction, its atoms are relaxed, and the elastic constants are read from the stresses, in the ground state's own method and magnetic order. The moduli are Hill's means for a dense polycrystal at 0 K. They say how a perfect crystal gives at first, and nothing of when it yields or breaks. Our DFT code, VASP or ABINIT gives the forces and stresses, and our own scripts fit the constants to them. Outside our DFT code they also relax the atoms, and they correct VASP's stress for its cutoff.", "caveats": ["The ground state's runs didn't search the filling of the open d or f shell, so a state of lower energy, perhaps with a gap, may have been missed."]}, "notes": ["VASP strained the relaxed crystal, in rVV10."], "caution": "Some of these results are doubtful; see the notes after them.", "structure": {"origin_choice": 2, "cell": {"a": 7.158, "c": 6.322}, "sites": [["Y", "4a", 0, 0.75, 0.125], ["Cr", "4b", 0, 0.25, 0.375], ["O", "16h", 0, 0.0657, 0.2017]], "relaxed_in": "rVV10", "starting_structure": "a measured one from the Crystallography Open Database"}, "values": {"bulk_modulus_in_GPa": null, "shear_modulus_in_GPa": null, "Young's_modulus_in_GPa": null}, "notes_on_the_results": {"notes": ["Stiffness: no reliable result. A strained cell lies 1.0 meV per atom higher than it would if its stress were linear in the strain, so the stresses give no reliable elastic constants. That can happen where a strain lets an open shell's orbitals or spins settle into another state, or where the crystal is near an instability.", "A linear fit to the stresses all the same gives, in GPa, C₁₁ = 228, C₁₂ = 57.3, C₁₃ = 86.6, C₃₃ = 288, C₄₄ = 44.4, C₆₆ = 14.4 (atoms relaxed under strains of about 2%, x along a and y in the plane of a and b). Hill's mean of those gives a bulk modulus of 132 GPa and a shear modulus of 45.6 GPa. These numbers may be far off, and don't count as results."]}, "run_times": {"this_calculation": ["The learned potential PET-OMat, finite-difference Hessian to precondition DFT's relaxation, 5 runs (12 atoms): 9 to 10 s each on 4 vCPUs (AMD EPYC), summing to 46 s.", "VASP, rVV10 relaxation in a fixed cell for the elastic constants, 5 runs (12 atoms, 10×10×10 k-mesh, spin-polarised): from 12 min (2 steps) to 4.0 h (6 steps) on 16 vCPUs (AMD EPYC), summing to 8.2 h.", "Together these used 131 vCPU-hours."]}}